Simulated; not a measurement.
{"formula": "Mn5OF11", "space_group": "P1", "property": "spontaneous polarisation and its reversal", "method": {"name": "r²SCAN+U (U = 1.7 eV on Mn), with a search for a non-polar structure from which the Berry phase could be followed, at 0 K", "program": "The DFT code, with our own scripts for that search", "known_error": "The error of these figures isn't known, since our tests against measurement counted no such run."}, "notes": ["Of four far references that were found, DFT was given only the two that a learned potential, PET-OMat, chose after relaxing each itself. No value here is the potential's.", "References were sought only in the crystal's primitive cell. An antipolar order that needs a larger cell wasn't tried, and could lie far lower, even below the crystal.", "The search can miss a real ferroelectric, as in our tests it did NaNO₂, which reverses by turning its groups.", "The remaining notes are on the crystal's structure and ground state.", "In our tests on five chlorides and bromides, the gap in r²SCAN with a U was up to 1.5 eV too narrow. We have tested no fluoride, whose gap may be several eV too narrow.", "r²SCAN+U can choose the wrong magnetic order, or give one to a crystal that really has none."], "caution": "Some of these results are doubtful; see the notes after them.", "values": {"spontaneous_polarisation_μC_per_cm2": null, "switching_barrier_upper_bound_meV_per_atom": null, "polar_well_depth_upper_bound_meV_per_atom": null, "ideal_switching_field_upper_bound_MV_per_cm": null}, "structure": {"cell": {"a": 5.164, "b": 5.654, "c": 9.127, "alpha": 73.03, "beta": 89.53, "gamma": 64.33}, "sites": [["Mn", "1a", 0, 0, 0], ["Mn", "1a", -0.0021, 0.9557, 0.3659], ["Mn", "1a", 0.2903, 0.4325, 0.0861], ["Mn", "1a", 0.5174, 0.9143, 0.8202], ["Mn", "1a", 0.7289, 0.4563, 0.5807], ["O", "1a", 0.3752, 0.7366, 0.0128], ["F", "1a", -0.0192, 0.7602, 0.1903], ["F", "1a", 0.0573, 0.1987, 0.8057], ["F", "1a", 0.1046, 0.1922, 0.1423], ["F", "1a", 0.4184, 0.7095, 0.3999], ["F", "1a", 0.5067, 0.662, 0.7049], ["F", "1a", 0.5837, 0.1876, 0.9572], ["F", "1a", 0.5857, 0.1923, 0.6507], ["F", "1a", 0.5841, 0.2267, 0.2551], ["F", "1a", 0.9129, 0.684, 0.5366], ["F", "1a", 0.9516, 0.6728, 0.9218], ["F", "1a", 0.9838, 0.2261, 0.479]], "relaxed_in": "r²SCAN+U (U = 1.7 eV on Mn)", "starting_structure": "a calculated one from the Materials Project"}, "ground_state": {"method": "r²SCAN+U", "program": "dft", "energy_above_hull_meV_per_atom": 63, "magnetic_order": "ferromagnetic", "kind_of_order_is_decided_in_this_method": false}, "notes_on_the_results": {"notes": ["Those differ slightly, which adds to the error of any difference between the runs, and can by itself fail a check.", "This run failed a check, so its figures are only in these notes, as calculated, and aren't given as values. The non-polar structure that was found is so distant that, without a firm path to it, it says little of the polar well.", "No polarisation or barrier is given. The reference is a non-polar structure halfway to the reversed crystal, but a point on the way to it came out with no gap, or one under 0.15 eV, which in a magnet may be a failing of the calculation. Each atom is taken straight to a nearby place of its kind in the reversed copy, so routes on which a group turns far, and most on which layers slide, aren't tried.", "Relaxed with its symmetry held, the reference has space group P-1, and came out 58.0 meV per atom above the crystal.", "With its own axes and origin, it has a = 5.276 Å, b = 6.064 Å, c = 7.473 Å, alpha = 105.57°, beta = 92.67° and gamma = 102.44°, with Mn at 1a (0, 0, 0), Mn at 2i (0.4014, 0.7394, 0.2002), Mn at 2i (0.4047, 0.7351, 0.5881), O at 1f (0.5, 0, 0.5), F at 1e (0.5, 0.5, 0), F at 2i (0.0714, 0.7258, 0.0203), F at 2i (0.1546, 0.6075, 0.385), F at 2i (0.2338, 0.9985, 0.8125), F at 2i (0.327, 0.1369, 0.213) and F at 2i (0.3674, 0.4378, 0.6306).", "Another reference, in space group P-1, lies 180 meV per atom above the crystal. It gives no polarisation, since it came out with no gap, or one under 0.15 eV, which in a magnet may be a failing of the calculation.", "The lowest reference did relax, but we give no depth for the polar well where a calculation on its route failed or is in doubt.", "The search found only far references, which take a large shear, or a shift of over 1.2 Å for some atom or 0.56 Å as a root mean square. A real crystal may well not switch by so long a route.", "With a U this crystal's electrons have several states, which weren't searched again in the reference. That could therefore lie lower, so its energy, the well's depth and the field aren't given as values. Where a reference slides back into the crystal, it is relaxed again from a symmetric filling of the orbitals, which can leave it tens of meV per atom too high.", "The remaining notes are on the crystal's structure and ground state.", "Learned potentials relaxed some other structures of this formula and put them higher, and DFT didn't calculate them, so one may still be lower.", "The magnetic order is undecided, since the lowest states are too close to rank with confidence."]}, "run_times": {"this_property": ["The learned potential PET-OMat, screening of polarisation-switching paths (17 atoms, 4 paths): 24 s on 4 vCPUs (Intel Xeon).", "r²SCAN+U relaxation, unconverged (17 atoms, 90 k-points, spin-polarised, 30 steps): 3.5 min on 16 vCPUs (AMD EPYC).", "r²SCAN+U relaxation, 5 runs (17 atoms, spin-polarised): from 17 s (96 k-points, 2 steps) to 3.0 min (90 k-points, 19 steps) on 16 vCPUs, summing to 7.9 min.", "r²SCAN+U single point, 3 runs (17 atoms, spin-polarised): from 28 s (210 k-points) to 1.7 min (180 k-points) on 16 vCPUs, summing to 3.3 min.", "r²SCAN+U single point with band energies, 3 runs (17 atoms, 210 k-points, spin-polarised): from 26 s (bands at 15 k-points) to 46 s (bands at 305 k-points) on 16 vCPUs (AMD EPYC), summing to 1.9 min.", "r²SCAN+U single point with Berry-phase polarisation, 5 runs (17 atoms, 90 k-points, spin-polarised): 17 to 36 s each on 16 vCPUs, summing to 2.0 min.", "r²SCAN+U single point with Berry-phase polarisation, 3 runs (17 atoms, 90 k-points, spin-polarised): 2.5 to 3.0 min each on 16 vCPUs (AMD EPYC), summing to 8.2 min.", "r²SCAN+U single point with Berry-phase polarisation, stopped by an error, 3 runs (17 atoms, 90 k-points, spin-polarised): 57 s to 2.0 min each on 16 vCPUs (AMD EPYC), summing to 4.0 min.", "Together these used 8.2 vCPU-hours."]}}